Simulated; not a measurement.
{"formula": "RbBaCl3", "space_group": "R3c", "property": "relaxed structure and formation energy", "method": {"name": "r²SCAN+rVV10", "program": "dft"}, "notes": ["A learned potential took the relaxation's first steps, and DFT finished it. No distortion of lower symmetry was looked for, except any that an order of spins or orbitals brings, so the crystal may be unstable against one.", "The hull is built from a list of measured and predicted phases of these elements, in the same method. Most of those were relaxed by a learned potential and then loosely by DFT, which in a few left the potential's cell as it was.", "The formation energy is relative to bcc Rb, bcc Ba and Cl₂ molecules.", "Our list of phases has no other structure of this formula, so none was compared.", "The gap of a halide in r²SCAN+rVV10 is typically 25 to 35% too narrow, by our tests."], "values": {"formation_energy_eV_per_atom": -2.642, "energy_above_hull_meV_per_atom": 88, "cohesive_energy_eV_per_atom": 4.04, "band_gap_eV": 5.69, "gap_is_direct": true, "least_direct_gap_eV": 5.69, "density_g_per_cm3": 2.89, "volume_Å3_per_atom": 37.82, "magnetic_order": "none", "dimensions_of_bonding": 3, "is_polar": true, "nearest_neighbours_Å": {"Ba–Cl": 3.03, "Rb–Cl": 3.24}, "neighbours": {"Rb": "6 Cl (3 at 3.24 and 3 at 3.35 Å)", "Ba": "6 Cl (3 at 3.03 and 3 at 3.07 Å) [BaCl₆ octahedron, angles 82 to 102°]", "Cl": "2 Ba at 3.03 and 3.07 Å and 2 Rb at 3.24 and 3.35 Å"}, "lowest_mixture_of_other_formulas": [{"formula": "Rb2BaCl4", "space_group": "I-42d", "share_of_atoms": 0.7, "formation_energy_eV_per_atom": -2.602, "structure_is_from": "the Materials Project"}, {"formula": "BaCl2", "space_group": "Pnma", "share_of_atoms": 0.3, "formation_energy_eV_per_atom": -3.03, "structure_is_from": "the Materials Project"}], "energy_above_that_mixture_meV_per_atom": 88}, "structure": {"cell": {"a": 8.094, "c": 19.998}, "sites": [["Rb", "6a", 0, 0, 0], ["Ba", "6a", 0, 0, 0.2205], ["Cl", "18b", 0.0645, 0.3641, 0.287]], "relaxed_in": "r²SCAN+rVV10", "before_relaxation": {"source": "a calculated one from the Alexandria database", "space_group": "R3c", "cell": {"a": 8.16, "c": 20.993}, "sites": [["Rb", "6a", 0, 0, 0], ["Ba", "6a", 0, 0, 0.2142], ["Cl", "18b", 0.0652, 0.3587, 0.2843]]}}, "notes_on_the_results": {"notes": ["Through its 6 Cl, Ba shares corners with 6 Ba (Ba–Cl–Ba 140°). That count leaves out Rb.", "The relaxed crystal is itself among the listed phases, one built by analogy with a form of RbCaCl₃.", "No moments survive from a start with parallel spins.", "The band gap is direct, at Γ."], "on_the_method": {"known_error": "On compounds with a large volume per atom in our tests, it missed measured formation enthalpies by 0.06 eV per atom and volumes by 1.7% on average. Its competing phases and elements may have used any of our builds. Put on one zero, their energies agreed within 0.13 meV per atom in nine of ten, but about one magnetic run in fifty ended in another state."}}, "run_times": {"relaxation_and_ground_state": ["The learned potential PET-MAD, first guess at the structure, which DFT may not use (10 atoms): 9 s on 4 vCPUs (Intel Xeon).", "r²SCAN+rVV10 single point (10 atoms, 3×3×3 k-mesh, spin-polarised): 16 s on 4 vCPUs (Intel Xeon).", "r²SCAN+rVV10 relaxation (10 atoms, 3×3×3 k-mesh, 6 steps): 28 s on 4 vCPUs (Intel Xeon).", "r²SCAN+rVV10 relaxation (10 atoms, 5×5×5 k-mesh, 2 steps): 7 s on 16 vCPUs (Intel Xeon).", "r²SCAN+rVV10 single point with band energies, 2 runs (10 atoms, 3×3×3 k-mesh): 16 s (bands at 22 k-points) and 30 s (bands at 35 k-points) on 4 vCPUs (Intel Xeon).", "Together these used 8.5 vCPU-minutes."]}}